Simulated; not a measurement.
{"formula": "La", "space_group": "Im-3m", "property": "a calculation that gave no result", "of": {"calculation": "the phonons' Boltzmann equation", "settings": {"functional": "r2SCAN", "temperature": 300, "grain": 100}}, "method": {"name": "the phonons' Boltzmann equation, for the crystal as relaxed in r²SCAN", "program": "dft"}, "caution": "The crystal's structure or ground state is in some doubt; see the notes after the results.", "structure": {"cell": {"a": 4.246}, "sites": [["La", "2a", 0, 0, 0]], "relaxed_in": "r²SCAN", "starting_structure": "a calculated one from the Materials Project"}, "ground_state": {"method": "r²SCAN", "program": "dft", "energy_above_hull_meV_per_atom": 102, "magnetic_order": "ferromagnetic"}, "notes_on_the_results": {"notes": ["The conductivity isn't settled, since in 2 of the first 2 pairs of displaced supercells the electrons settled with other magnetic moments than the crystal's at rest. The supercells have other k-points and another smearing than the ground state, which can change a metal's moments too.", "The remaining notes are on the crystal's structure and ground state.", "Another structure of this formula, a measured one (COD 9008525) in space group P6_3/mmc, lies 102 meV per atom below the crystal.", "DFT often gives a metal weak moments that the real one lacks, so this one's may not be real."]}, "run_times": {"this_calculation": ["Drawing of randomly displaced supercells: 1 s on 4 vCPUs (AMD EPYC).", "r²SCAN single point, 4 runs (spin-polarised): from 8.3 min (30 atoms, 18 k-points) to 15 min (29 atoms, 24 k-points) on 16 vCPUs (AMD EPYC), summing to 48 min.", "Together these used 13 vCPU-hours."]}}